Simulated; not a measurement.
{"formula": "Cr2TeO6", "space_group": "P4_2/mnm", "property": "lattice thermal conductivity", "of": {"temperature_K": 300}, "method": {"name": "the phonons' Boltzmann equation with three-phonon, four-phonon and isotope scattering but none by spins, and wave-like tunnelling between branches, on forces from r²SCAN+U", "program": "The DFT code, phono3py 4.13 and FourPhonon 1.3, with our own scripts for the force constants", "known_error": "In our test of r²SCAN near 300 K on 44 crystals that are bonded in three dimensions, it lay typically 13% above single crystals' measured values and 50% above polycrystals', and one in ten was off by a factor of 2. None of those was a metal or a magnet, or held hydrogen."}, "notes": ["The crystal is taken as perfectly ordered, and any mixing of its elements on one kind of site, as in a solid solution, would usually lower the conductivity, and greatly if their masses differ widely.", "The conductivity is a mean over directions, for the perfect lattice as it is at 0 K, whether or not that survives to this temperature.", "The force constants were fitted to the forces in 66 randomly displaced supercells, with Born charges found by perturbation theory with PBEsol+U, on the crystal as relaxed in that, with a U of 2.8 eV on Cr.", "The forces are those of the antiferromagnetic state that was calculated, at 0 K. Heat that the spins carry is left out, and so is their scattering of phonons. That scattering would lower the lattice's part, above all where the spins are disordered. In our test at 300 K, MnF₂, MnO and MnTe, and NiO and Fe₂O₃ with a U, came out at 0.7 to 1.4 times their measured conductivities, but Cr₂O₃ at 3.4 times.", "The strongest bonds set the cubic forces' share, which says little of a loosely held atom.", "The carriers' medians are weighted by the heat that each mode carries, and that of the free path needn't be the product of the other two. These medians follow whichever modes still carry the heat, so more scattering can raise them.", "Branches are counted from the lowest at each wavevector.", "The phonons' mesh has 405 wavevectors, and a listed mode's share of the heat is that of all its equivalent wavevectors together. The modes nearest Γ also stand for the longer waves that the mesh misses, so their shares, and those of the lowest frequencies, depend on the mesh.", "Tunnelling between branches is in the conductivity, and is left out of the shares of the heat and of the medians.", "The grains' walls are taken to scatter every phonon. The values by axis within one grain have the bulk crystal's tunnelling.", "An element's sites are numbered in the order in which the structure lists them.", "The heat capacity and the diffusivity too are the vibrations' alone.", "Wavevectors q are in the reciprocal axes of the conventional cell.", "The values leave out spin–orbit coupling.", "The remaining notes are on the crystal's structure and ground state.", "In our tests on oxides, the gap in r²SCAN with a U missed measured ones by 0.5 eV on average, and was about as often too wide as too narrow.", "r²SCAN+U can choose the wrong magnetic order, or give one to a crystal that really has none."], "values": {"conductivity_W_per_m_K": 43, "conductivity_by_axis_W_per_m_K": {"a": 38, "b": 38, "c": 51}, "isotopically_pure_conductivity_W_per_m_K": 44, "conductivity_in_100_nm_grains_W_per_m_K": 19, "conductivity_by_axis_within_one_100_nm_grain_W_per_m_K": {"a": 18, "b": 18, "c": 21}, "frequency_below_which_heat_is_carried_in_100_nm_grains_cm-1": {"50%": 139, "90%": 320}, "percent_of_heat_by_the_lowest_three_branches_in_100_nm_grains": 54, "lattice_thermal_diffusivity_mm2_per_s": 15, "isochoric_heat_capacity_MJ_per_m3_K": 2.77, "heat_carriers": {"median_free_path_nm": 130, "median_speed_km_per_s": 4.2, "median_lifetime_ps": 26, "percent_of_heat_capacity_that_carries_half_the_heat": 1.2}, "frequency_below_which_heat_is_carried_cm-1": {"50%": 100, "90%": 242}, "percent_of_heat_by_frequency_cm-1": {"0 to 50": 16, "50 to 100": 34, "100 to 150": 26, "150 to 200": 11, "200 to 250": 3, "250 to 300": 3, "300 to 350": 3, "over 350": 3}, "percent_of_heat_by_branch": {"1": 33, "2": 20, "3": 21, "4": 3, "5": 6, "6": 3, "7 to 54": 14}, "modes_that_carry_the_most_heat": [{"branch": 3, "at": "q = (1/9, 0, 1/5)", "equivalent_wavevectors": 8, "frequency_cm-1": 89, "speed_km_per_s": 8.1, "lifetime_ps": 50, "percent_of_heat": 5.2}, {"branch": 3, "at": "q = (0, 0, 1/5)", "equivalent_wavevectors": 2, "frequency_cm-1": 66, "speed_km_per_s": 8.8, "lifetime_ps": 120, "percent_of_heat": 4.2}, {"branch": 1, "at": "q = (1/9, 0, 0)", "equivalent_wavevectors": 4, "frequency_cm-1": 38, "speed_km_per_s": 4.6, "lifetime_ps": 190, "percent_of_heat": 4.0}, {"branch": 1, "at": "q = (1/9, 0, 1/5)", "equivalent_wavevectors": 8, "frequency_cm-1": 47, "speed_km_per_s": 4.2, "lifetime_ps": 120, "percent_of_heat": 3.5}, {"branch": 3, "at": "q = (1/9, 0, 0)", "equivalent_wavevectors": 4, "frequency_cm-1": 57, "speed_km_per_s": 6.9, "lifetime_ps": 67, "percent_of_heat": 3.1}, {"branch": 1, "at": "q = (1/9, 1/9, 1/5)", "equivalent_wavevectors": 8, "frequency_cm-1": 48, "speed_km_per_s": 4.0, "lifetime_ps": 94, "percent_of_heat": 2.3}, {"branch": 2, "at": "q = (0, 0, 1/5)", "equivalent_wavevectors": 2, "frequency_cm-1": 35, "speed_km_per_s": 4.7, "lifetime_ps": 220, "percent_of_heat": 2.1}, {"branch": 1, "at": "q = (0, 0, 1/5)", "equivalent_wavevectors": 2, "frequency_cm-1": 35, "speed_km_per_s": 4.7, "lifetime_ps": 220, "percent_of_heat": 2.1}], "heat_capacity_weighted_anharmonic_linewidth_percent_of_frequency": 0.53, "cubic_forces_at_classical_thermal_displacements_percent_of_harmonic": 13, "four_phonon_percent_of_heat_carrying_phonons_scattering": 3, "tunnelling_percent_of_conductivity": 1}, "structure": {"cell": {"a": 4.561, "c": 9.029}, "sites": [["Cr", "4e", 0, 0, 0.335], ["Te", "2a", 0, 0, 0], ["O", "4f", 0.3002, 0.3002, 0], ["O", "8j", 0.3075, 0.3075, 0.3367]], "relaxed_in": "r²SCAN+U (U = 1 eV on Cr)", "starting_structure": "a measured one from the Crystallography Open Database"}, "ground_state": {"method": "r²SCAN+U", "program": "dft", "energy_above_hull_meV_per_atom": 0, "magnetic_order": "antiferromagnetic"}, "notes_on_the_results": {"notes": ["The conductivity would be 3% higher without four-phonon scattering, and unchanged in the relaxation-time approximation.", "Our own correction for the longest sound waves, which phono3py's mesh samples poorly, gives 14% of the conductivity.", "By the fitted force constants, the lowest optical mode at Γ is 123 cm⁻¹, moving the atoms mostly perpendicular to c, with 100% of its kinetic energy on O (60% on O2 and 40% on O1); and the lowest mode of the waves that double the cell, at Z, is 84 cm⁻¹, moving the atoms mostly perpendicular to c, with 43% of its kinetic energy on Te, 30% on Cr and 27% on O (18% on O2).", "A separate calculation of its harmonic spectrum, by frozen waves, found no imaginary mode at its own wavevectors."]}, "run_times": {"this_property": ["Drawing of randomly displaced supercells: 2 s on 4 vCPUs (Intel Xeon).", "r²SCAN+U single point, 70 runs (spin-polarised): from 13 s (54 atoms, 6 k-points) to 61 s (90 atoms, 8 k-points) on 16 vCPUs (AMD EPYC), summing to 34 min.", "PBEsol+U single point, 2 runs (18 atoms, spin-polarised): 15 s (75 k-points) and 26 s (192 k-points) on 4 vCPUs (AMD EPYC).", "PBEsol+U relaxation (18 atoms, 75 k-points, spin-polarised, 6 steps): 24 s on 4 vCPUs (AMD EPYC).", "PBEsol+U single point with band energies (18 atoms, 192 k-points, bands at 59 k-points, spin-polarised): 17 s on 16 vCPUs (AMD EPYC).", "PBEsol+U single point with band energies (18 atoms, 192 k-points, bands at 3 k-points, spin-polarised): 28 s on 4 vCPUs (AMD EPYC).", "PBEsol+U DFPT permittivity and Born charges with their ground state (18 atoms, 72 k-points, 576-point k-mesh for the field's response in a reduced basis, spin-polarised): 4.6 min on 16 vCPUs (AMD EPYC).", "phono3py and FourPhonon, phonon Boltzmann transport with three-phonon scattering and randomly sampled four-phonon processes, after a fit of force constants to given forces (18 atoms, 405 three-phonon q-points): 2.2 min on 16 vCPUs (AMD EPYC).", "Together these used 11 vCPU-hours."]}}